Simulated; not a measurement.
{"formula": "Y2NiN2", "space_group": "I4/mmm", "property": "electric field gradients and quadrupole couplings", "method": {"name": "r²SCAN", "program": "our DFT code", "known_error": "In our tests on 74 crystals, 83 quadrupole couplings of various elements lay typically 10% from the measured ones, and within 25% four times in five, though small ones can be far off."}, "notes": ["The gradients are for atoms at rest. Vzz is the tensor's principal value of largest size. A coupling is the size of eQVzz/h, for the isotope's tabulated quadrupole moment Q (Stone, IAEA, INDC(NDS)-0833, 2021).", "The gradient at Ni is less sure than the known error says. In our repeats of gradients over 0.3 × 10²¹ V/m² that passed our other checks, our DFT code's and VASP's sizes differed by over a quarter at 17 of 48 sites of Ni and 12 of 44 of Ir, against 4% of all others."], "caution": "Some of these results are doubtful; see the notes after them.", "structure": {"cell": {"a": 3.448, "c": 12.002}, "sites": [["Y", "4e", 0, 0, 0.3491], ["Ni", "2a", 0, 0, 0], ["N", "4e", 0, 0, 0.1569]], "relaxed_in": "r²SCAN", "starting_structure": "a calculated one from the Alexandria database"}, "values": {"sites": {"Y": {"Vzz_1e21_V_per_m2": 8.21, "asymmetry": 0.0}, "Ni": {"Vzz_1e21_V_per_m2": -5.93, "asymmetry": 0.0, "isotope": "61Ni", "quadrupole_coupling_size_MHz": 23.2, "highest_NQR_line_MHz": 11.6}, "N": {"Vzz_1e21_V_per_m2": 1.33, "asymmetry": 0.0, "Vzz_axis": "along c (towards a neighbouring Ni)", "isotope": "14N", "quadrupole_coupling_size_MHz": 0.659, "highest_NQR_line_MHz": 0.494}}}, "ground_state": {"method": "r²SCAN", "program": "our DFT code", "energy_above_hull_meV_per_atom": 92, "magnetic_order": "none"}, "notes_on_the_results": {"notes": ["By Löwdin's projections, N's p orbital along the axis of Vzz holds 1.39 electrons, and the two across it 1.45 each on average. These counts move charge from anions to cations, so they compare only between sites with like neighbours, and to about 0.03 electron. In our tests an imbalance of under 0.2 electron followed the gradient poorly.", "At Y and Ni, a coarser mesh of k-points may change the gradient by up to a quarter, or by 0.04 × 10²¹ V/m² where it is small.", "The remaining notes are on the crystal's structure and ground state.", "The ground state's bands, in r²SCAN, touch or overlap only slightly, and that functional can close a real gap."]}, "run_times": {"this_property": ["Our DFT code, r²SCAN single point with electric field gradients (5 atoms, 6,561 k-points): 7 s on 16 vCPUs (AMD EPYC).", "Our DFT code, r²SCAN single point with electric field gradients (5 atoms, 2,700 k-points): 23 s on 4 vCPUs (Intel Xeon).", "Our DFT code, r²SCAN single point (5 atoms, 1,200 k-points): 12 s on 4 vCPUs (Intel Xeon).", "Together these used 4.2 vCPU-minutes."]}}